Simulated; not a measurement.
{"formula": "K3Np2ZrS6", "space_group": "C2/m", "property": "plasma frequency and Fermi velocity", "method": {"name": "r²SCAN+rVV10", "program": "The DFT code and BoltzTraP2 26.3.1", "known_error": "In our tests on 28 metals, its plasma frequencies missed the measured ones by 13% in the median and were mostly too high, most of all in the magnets Fe and FeSn, at 1.7 and 2.6 times the measured."}, "notes": ["BoltzTraP2 interpolated the bands from 739 irreducible k-points. The sums over the Fermi surface are at 300 K, without spin–orbit coupling. The plasma frequency is Drude's, unscreened. All electrons are taken to have one mean free path λ, which isn't calculated. Correlations that make electrons heavier are left out.", "In reality an actinide's 5f bands are much changed by spin–orbit coupling and by correlation, which are left out, so these figures are only a rough guide wherever those bands reach the Fermi level.", "These are the figures of the magnetic order that is given, and can change much with that order.", "The remaining notes are on the crystal's structure and ground state.", "A partly filled 5f shell has several states in r²SCAN, and a calculation can end in one that is up to 0.1 eV per atom above the lowest, with another gap and another ranking of the magnetic orders. In our tests, r²SCAN's volumes for metals with moments on uranium, plutonium or americium ran from 6% too small to 15% too large.", "The ground state's moments on neptunium are the spins alone, without the orbital moments that spin–orbit coupling brings. The real moments on neptunium, and their order, may be quite different, and in many such metals they vanish.", "DFT can miss strong correlation in the 5f bands of neptunium, so the real states at the Fermi level may be quite different.", "r²SCAN+rVV10 can give a metal moments that are too large, or that the real one lacks, and can choose the wrong order."], "caution": "The crystal's structure or ground state is in some doubt; see the notes after the results.", "values": {"plasma_frequency_eV": 1.25, "rms_fermi_velocity_1e5_m_per_s": 2.16, "resistivity_times_mean_free_path_1e-16_ohm_m2": 77.6, "lowest_plasma_frequency_eV": 0.2, "highest_plasma_frequency_eV": 1.8, "resistivity_times_mean_free_path_along_best_axis_1e-16_ohm_m2": 41.9, "resistivity_times_mean_free_path_along_worst_axis_1e-16_ohm_m2": null}, "structure": {"cell": {"a": 6.97, "b": 11.973, "c": 7.646, "beta": 107.29}, "sites": [["K", "2a", 0, 0, 0], ["K", "4g", 0, 0.331, 0], ["Np", "4h", 0, 0.1697, 0.5], ["Zr", "2d", 0, 0.5, 0.5], ["S", "4i", 0.255, 0, 0.7042], ["S", "8j", 0.2291, 0.342, 0.707]], "relaxed_in": "r²SCAN+rVV10", "starting_structure": "a calculated one from the Alexandria database"}, "ground_state": {"method": "r²SCAN+rVV10", "program": "dft", "energy_above_hull_meV_per_atom": 23, "magnetic_order": "antiferromagnetic", "kind_of_order_is_decided_in_this_method": false}, "notes_on_the_results": {"notes": ["The plasma frequency is 1.80 eV along a, 1.19 along b and 0.20 normal to the ab plane, with a root mean square of 1.25. On their own k-mesh, these sums have 0.33 states per eV and atom at the Fermi level.", "The resistivity times λ is 41.9 × 10⁻¹⁶ Ω m² along a, 69.3 along b and 2700 normal to the ab plane, with a harmonic mean of 77.6. A product of over 999 isn't given as a value, since it is only rough, and the k-mesh's noise can make it far too low.", "The remaining notes are on the crystal's structure and ground state.", "The magnetic order is undecided, since the lowest states are too close to rank with confidence."]}, "run_times": {"this_property": ["r²SCAN+rVV10 single point with band energies, 8 runs (24 atoms, 180 k-points, spin-polarised): from 5.7 min (bands at 111 k-points) to 15 min (bands at 280 k-points) on 16 vCPUs (Intel Xeon), summing to 78 min.", "BoltzTraP2, band interpolation and Boltzmann transport, 4 runs (24 atoms): from 3 s (10 bands, 44 irreducible k-points) to 5 s (12 bands, 280 irreducible k-points) on 4 vCPUs (AMD EPYC), summing to 15 s.", "Together these used 21 vCPU-hours."]}}